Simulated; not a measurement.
{"formula": "CaNi2O4", "space_group": "I4_1/amd", "property": "orbital make-up of the electronic states", "method": {"name": "r²SCAN+U (U = 2.4 eV on Ni), with Löwdin's projections of the states", "program": "our DFT code", "known_error": "In our tests on eleven compounds of Cr to Ni, VASP's U, which acts on other orbitals than our DFT code's, gave the d states 1 to 9 points more of the valence edge, in one made the lowest empty state another band's, and moved the d states' centre up by up to 0.4 eV and the anion's p down by up to 0.6 in the five where those were compared, while another choice of orbitals often changes a share by 10 to 60% of itself."}, "notes": ["Our DFT code projects the states on free atoms' orbitals, made orthogonal by Löwdin's method, and our own script averages over energy, so counts and shares are approximate.", "A shell's centre is the mean energy of the middle 80% of its filled states, over all its element's atoms, and its marks are the means around their 10% and 90% points. Its count includes its share of the bonds, so a formally empty shell has one too.", "What a shell has below the lowest energy that is counted, as in the 2s bands of N, O and F, is left out, so its count can be short.", "Energies are from the valence-band top, and states are counted down to −12 eV. A shell may have gaps between its marks, so its centre is a mean and needn't be a level. Weight in a distant band can pull a mark far out, and the centre too.", "The U lowers the filled states of the shell that it acts on and raises the empty ones, so these figures depend on its size.", "The shares of the highest filled and the lowest empty state are means over any states that are degenerate with them. Those within 0.3 eV can differ, since a flatter band nearby can outweigh that state.", "The rest of the states lies in shells that aren't named, such as most elements' outer s, or in no orbital, as between the atoms. Most metals' empty p shells aren't projected on, so their neighbours' counts and shares take in part of that weight.", "The empty d shell of Ca is projected on for the shares, and not for the counts.", "The d shell of Ca is wide enough to take in part of the neighbours' states, so its weight in the filled states can be too high.", "The remaining notes are on the crystal's structure and ground state.", "In our tests on oxides, the gap in r²SCAN with a U missed measured ones by 0.5 eV on average, and was about as often too wide as too narrow.", "r²SCAN+U can choose the wrong magnetic order, or give one to a crystal that really has none."], "caution": "The crystal's structure or ground state is in some doubt; see the notes after the results.", "structure": {"origin_choice": 2, "cell": {"a": 5.696, "c": 9.745}, "sites": [["Ca", "4a", 0, 0.75, 0.125], ["Ni", "8d", 0, 0, 0.5], ["O", "16h", 0, 0.0328, 0.2747]], "relaxed_in": "r²SCAN+U (U = 2.4 eV on Ni)", "starting_structure": "a calculated one from the Materials Project"}, "values": {"filled_shells": {"Ni 3d": {"electrons_per_atom": 8.0, "centre_eV": -3.57, "lower_mark_eV": -5.6, "upper_mark_eV": -1.5}, "O 2p": {"electrons_per_atom": 5.1, "centre_eV": -3.09, "lower_mark_eV": -5.6, "upper_mark_eV": -1.0}}, "shares_within_0.3_eV_of_the_valence_band_top_percent": {"O 2p": 68, "Ni 3d": 27, "Ca 3d": 2, "the rest": 3}, "shares_within_0.3_eV_of_the_conduction_band_bottom_percent": {"O 2p": 50, "Ni 3d": 41, "Ca 3d": 4, "the rest": 6}, "shares_of_the_highest_filled_state_percent": {"O 2p": 67, "Ni 3d": 29, "Ca 3d": 2, "the rest": 1}, "shares_of_the_lowest_empty_state_percent": {"O 2p": 44, "Ni 3d": 44, "Ca 3d": 4, "the rest": 9}, "other_spins_edge_below_the_valence_band_top_eV": 0.7, "other_spins_edge_above_the_conduction_band_bottom_eV": 1.55, "top_and_bottom_have_opposite_spins": false}, "ground_state": {"method": "r²SCAN+U", "program": "our DFT code", "energy_above_hull_meV_per_atom": 99, "magnetic_order": "ferromagnetic"}, "notes_on_the_results": {"notes": ["The remaining notes are on the crystal's structure and ground state.", "Another structure of this formula, one from the Materials Project in space group Pnma, lies 90 meV per atom below the crystal.", "The gap depends on the magnetic order: on the k-points of the final runs in r²SCAN+U, an order with opposed spins at +3.0 meV per Ni has a gap about 0.4 eV wider than the given order's.", "The electrons with a U may settle in several states, and this is the lowest that a search found in this cell."]}, "run_times": {"this_property": ["Our DFT code, r²SCAN+U single point with density of states, 2 runs (14 atoms, 6×6×6 k-mesh, 12×12×12 k-mesh for the density of states, spin-polarised): 23 to 28 s each on 16 vCPUs (AMD EPYC).", "Of these, the runs added for the analysis of the shells (methods run: r²SCAN+U) used 6.1 vCPU-minutes.", "Of these, the runs added for the analysis of the band edges (methods run: r²SCAN+U) used 7.5 vCPU-minutes.", "A calculation may also rest on runs that weren't added for it."]}}